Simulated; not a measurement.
{"capacitor": "A film of wurtzite Al₀.₆₇Sc₀.₃₃N (0001), 8 cation planes thick, at the polar bulk's lattice, between Nb-ended NbN(111) electrodes", "model": "It's a periodic stack at 0 K, which starts as one domain with abrupt, coherent interfaces, though the search may move their outermost anions. One slab of the electrode joins the film's top to the next image's bottom, which shorts the capacitor. The cell's area is 27.6 Å², each plane has 3 of the film's cations, and the electrodes are strained onto it. The alloy is one ordered arrangement, with the same composition in every layer, and its rarer cations in zigzag chains of neighbours across the film, so its gap can differ from a random alloy's. Unless a change is named, the film starts stoichiometric, in whole bilayers. Polarisation is counted from the flat, layered form's, so it points to the metal-polar face.", "method": "Plane-wave PAW DFT in VASP 6.6.1 at 520 eV, with 6 irreducible k-points, Gaussian smearing of 0.15 eV and no spin. For each face the learned potential PET-MAD proposed structures, from a basin-hopping search of the registry and the outermost atoms' places, at one orientation of the electrode. The whole stack's atoms and its third cell vector were then relaxed in r²SCAN+rVV10, with PET-MAD proposing the steps. Every other method is a single point on that structure. A barrier is the distance from the Fermi level to the film's band edge, extrapolated to its outermost cations along the straight line of the electrostatic potential at its middle's atoms, whose slope is the field. In a polar (001) fluorite that line is fitted with a tail from each face, which falls to 31% a plane, so its field is the one that the middle would have without the faces' distortions. r²SCAN+rVV10's edges are those of a crystal that repeats the film's middle, on a Γ-centred mesh and without spin–orbit coupling. Each other method's edges are those, moved by its difference from r²SCAN+rVV10 in the bulk. r²SCAN+rVV10, PBEsol, LDA and RPBE, whose gaps are too small, are each self-consistent in the whole stack, as is TASK, whose gap is wider. The values with HSE06's edges keep r²SCAN+rVV10's potential and Fermi level in the stack. The polarisation is the Berry phase of the crystal that repeats the middle, and the displacement field adds the electrons' response to the film's field, by PBEsol's optical permittivity. A layer's offset is null where it lacks a fifth or more of the bulk's anions. A contact is a pair within 1.2 times the sum of its covalent radii, and isn't a bond where anions lie between two metals.", "known_errors": "These ideal interfaces miss our marks against measured ones, which are rough, oxidised and full of defects. Our 52 barriers with HSE06's edges are a mean of 0.6 eV (28%) off, counting three that we couldn't calculate as wholly wrong, and their changes between electrodes 0.47 eV (94%), with 71% of signs right. In GaN the Fermi level always came out too near the valence band, by up to 1.2 eV. In our own tests, HSE06 in the whole stack differed from its edges alone by a mean of 0.15 eV, and by up to 0.7 (25%). An electrode twice as thick moved two stacks' barriers by up to 0.07 eV (3%), and Quantum ESPRESSO matched VASP's PBEsol barriers to a mean of 0.01 eV (under 1%). The barriers' changes on switching also miss our mark. Eight are a mean of 0.7 eV (130%) from measured ones, which is worse than guessing no change. SrRuO₃'s screening length on BaTiO₃ is 2.1 and 3.4 times two measured ones. An electrode twice as thick moved two stacks' changes by 0.05 eV (14 and 10%). Faces of nearly the same energy can have very different barriers, and the search can miss a lower one. Between HfO₂, Hf₀.₅Zr₀.₅O₂ and ZrO₂ on one electrode, beyond the usual shift between those films, 30% of the barriers differed by over 0.25 eV (14% of their mean), and the worst by 2.5 eV, which can reverse the change on switching. So such a difference may come from the face that was found, and not from the film or electrode.", "numerical_checks": "The relaxation took 18 DFT points, and left a largest force of 0.027 eV/Å. A single point with spin ended with no moment over 0.05 µB. A finer k-mesh moves PBEsol's barriers by up to 0.029 eV (1.0% of its gap), and the voltage across the film from -0.586 to -0.565 V (by 4%).", "doubts": ["The electrode is strained by up to 5.0%.", "Some of these results are doubtful; see the notes after them."], "the_film's_bulk": {"lattice": "stress-free", "atoms_in_its_cell": 12, "that_cell's_r²SCAN+rVV10_edges_A": [5.636, 5.657, 4.96], "angles_deg": [90.0, 90.0, 119.9], "gaps_eV": {"r²SCAN+rVV10": 3.28, "PBEsol": 2.8, "LDA": 2.75, "RPBE": 2.94, "TASK": 3.93, "HSE06": 4.2}, "the_polar_phase's_r²SCAN+rVV10_polarisation_across_the_film_uC_per_cm2": 106.3, "its_PBEsol_optical_permittivity": 5.7}, "the_electrodes": {"crystal": "rock-salt NbN", "face": "Nb-ended NbN(111)", "r²SCAN+rVV10_bulk_a_b_c_A": [4.403, 4.403, 4.403], "principal_strains_to_fit_the_film_percent": [5.0, 4.5], "atomic_planes": 7, "atoms_in_its_first_plane": {"Nb": 3}}, "on_switching": {"about": "The downward state is the upward one inverted. Each polarity has its own lowest interfaces, so these include any change in their bonding or registry, which a real electrode may not follow. The effective screening length is ε₀ times the barrier's change over the displacement field's, and is negative where that bonding outweighs the imperfect screening.", "either_electrode": {"electron_barrier_with_the_polarisation_pointing_away_less_towards_it_eV": {"r²SCAN+rVV10": 0.62, "PBEsol": 0.59, "LDA": 0.58, "RPBE": 0.59, "TASK": 0.65, "the_methods_agree_in_sign": "yes", "PBEsol_on_a_finer_k-mesh": 0.57}, "r²SCAN+rVV10_effective_screening_length_A": 0.027}}, "polarised_upwards": {"outcome": "It stays polar, with 96% of the bulk's polarisation across its middle.", "between_the_outermost_cation_planes_A": 17.26, "barriers_at_the_bottom_and_top_eV": {"HSE06's edges on r²SCAN+rVV10's line-up": {"for_electrons": [1.31, 0.7], "for_holes": [2.71, 3.33]}, "r²SCAN+rVV10": {"for_electrons": [0.97, 0.36], "for_holes": [2.14, 2.76]}, "PBEsol": {"for_electrons": [0.78, 0.19], "for_holes": [1.85, 2.44]}, "LDA": {"for_electrons": [0.74, 0.16], "for_holes": [1.84, 2.42]}, "RPBE": {"for_electrons": [0.85, 0.27], "for_holes": [1.92, 2.5]}, "TASK": {"for_electrons": [1.27, 0.63], "for_holes": [2.48, 3.13]}, "PBEsol_on_a_finer_k-mesh": {"for_electrons": [0.75, 0.18], "for_holes": [1.88, 2.45]}}, "upward_field_in_the_film_MV_per_cm": {"r²SCAN+rVV10": -3.6, "PBEsol": -3.4, "LDA": -3.4, "RPBE": -3.4, "TASK": -3.7}, "r²SCAN+rVV10_in_the_middle": {"upward_polarisation_of_its_structure_at_no_field_uC_per_cm2": 102.0, "upward_displacement_field_uC_per_cm2": 100.2, "strain_across_the_film_percent": -0.5}, "r²SCAN+rVV10_cation_planes_from_the_bottom": {"height_A": [0.0, 2.48, 4.95, 7.41, 9.88, 12.35, 14.82, 17.26], "cations'_offset_above_their_layer's_anions_A": [0.48, 0.48, 0.48, 0.48, 0.48, 0.48, 0.48, 0.45], "that_offset_in_the_bulk_A": [0.5, 0.5, 0.5, 0.5, 0.5, 0.5, 0.5, 0.5], "states_at_the_Fermi_level_per_eV_and_cation": [0.044, 0.0035, 0.00044, 9.9e-05, 0.00029, 0.002, 0.012, 0.05], "cations'_mean_Bader_charge_e": [2.19, 2.23, 2.23, 2.23, 2.23, 2.23, 2.22, 1.67]}, "r²SCAN+rVV10_interfaces": {"bottom": {"outermost_cations_to_the_electrode's_first_plane_A": 2.6, "that_plane's_buckling_A": 0.04, "outermost_non-metals'_heights_beyond_those_cations_A": {"N": [0.36, 0.54, 0.54]}, "contacts_from_the_film_to_the_electrode": [{"pair": "N–Nb", "per_nm2": 10.9, "shortest_and_mean_A": [2.08, 2.13]}, {"pair": "Sc–Nb", "per_nm2": 10.9, "shortest_and_mean_A": [3.12, 3.14]}, {"pair": "Al–Nb", "per_nm2": 21.7, "shortest_and_mean_A": [3.22, 3.24]}], "Bader_charge_of_the_electrode's_nearer_half_e_per_nm2": 4.0, "outermost_non-metals'_mean_Bader_charges_e": {"N": -2.1}, "search": "Of 192 structures relaxed on PET-MAD, no other was distinct and low enough to try in DFT."}, "top": {"outermost_cations_to_the_electrode's_first_plane_A": 2.26, "that_plane's_buckling_A": 0.33, "outermost_non-metals'_heights_beyond_those_cations_A": {"N": [-0.62, -0.41, -0.33]}, "contacts_from_the_film_to_the_electrode": [{"pair": "N–Nb", "per_nm2": 7.2, "shortest_and_mean_A": [2.48, 2.54]}, {"pair": "Al–Nb", "per_nm2": 21.7, "shortest_and_mean_A": [2.79, 2.88]}, {"pair": "Sc–Nb", "per_nm2": 10.9, "shortest_and_mean_A": [3.04, 3.1]}], "Bader_charge_of_the_electrode's_nearer_half_e_per_nm2": 1.29, "outermost_non-metals'_mean_Bader_charges_e": {"N": -2.23}, "search": "Of 192 structures relaxed on PET-MAD, no other was distinct and low enough to try in DFT."}}, "r²SCAN+rVV10_structure": {"formula": "N33Sc8Al16Nb12", "cell_A": [[5.636, 0.0, 0.0], [-2.818, 4.905, 0.0], [1.05, 1.689, 29.242]], "atoms_x_y_z_A": "Nb -2.74 4.89 -5.12; Nb 2.88 1.67 -4.77; Nb 0.05 3.27 -4.76; N 3.87 0.01 -3.73; N 0.95 1.55 -3.68; N -1.86 3.37 -3.66; Nb -0.87 1.58 -2.61; Nb 1.95 3.34 -2.61; Nb 1.89 0.03 -2.58; N -1.00 1.81 -0.54; N 1.82 3.13 -0.54; N 2.07 0.01 -0.36; Sc 5.62 0.01 -0.05; Al 2.86 1.68 0.02; Al 0.05 3.25 0.03; N 2.94 1.80 1.91; N 0.12 3.14 1.92; N 5.53 0.02 2.17; Sc 1.99 0.02 2.42; Al -0.92 1.70 2.51; Al 1.90 3.23 2.51; N -1.00 1.81 4.40; N 1.81 3.13 4.40; N 2.06 0.01 4.61; Sc 5.60 0.01 4.85; Al 0.04 3.24 4.99; Al 2.86 1.70 4.99; N 0.12 3.13 6.87; N 2.94 1.80 6.87; N 5.52 0.02 7.06; Sc 1.97 0.02 7.33; Al -0.92 1.70 7.45; Al 1.90 3.24 7.46; N -1.00 1.80 9.34; N 1.82 3.14 9.34; N 2.06 0.02 9.52; Sc 5.61 0.02 9.81; Al 0.04 3.25 9.91; Al 2.86 1.69 9.92; N 0.12 3.15 11.79; N 2.93 1.79 11.82; N 5.53 0.02 12.00; Sc 1.97 0.01 12.30; Al -0.91 1.70 12.38; Al 1.89 3.24 12.38; N -0.98 1.81 14.26; N 1.80 3.14 14.26; N 2.05 0.01 14.52; Sc 5.57 0.02 14.77; Al 2.87 1.72 14.80; Al 0.05 3.23 14.91; N 2.98 1.86 16.64; N 0.15 3.14 16.85; N 5.51 0.04 16.93; Sc 1.99 0.09 17.07; Al 1.98 3.24 17.35; Al -0.96 1.69 17.36; Nb 0.04 0.01 19.40; Nb 0.04 3.31 19.44; Nb 2.83 1.68 19.73; N 0.85 1.67 20.61; N -1.76 3.46 20.70; N 1.06 4.84 20.71; Nb -0.94 1.68 21.76; Nb 1.98 3.16 21.87; Nb 1.96 0.20 21.93; N -2.78 4.90 23.09; N 0.07 3.37 23.09; N 3.13 1.71 23.21"}}, "notes_on_the_results": {"doubts": ["In this stack, in PBEsol, LDA and RPBE a band edge at a face is within 0.3 eV of the Fermi level or past it, which may pin those methods there."]}, "run_times": ["r²SCAN+rVV10 relaxation of the film's bulk crystal in VASP (12 atoms): 1,844 s on 32 vCPUs (AMD EPYC).", "r²SCAN+rVV10, PBEsol, LDA, RPBE, TASK band edges of the film's bulk crystal in VASP (12 atoms): 82 s on 32 vCPUs (Intel Xeon).", "HSE06 band edges of the film's bulk crystal in VASP (12 atoms): 927 s on 32 vCPUs (AMD EPYC).", "r²SCAN+rVV10 Berry phases and PBEsol optical permittivity of the film's bulk crystal in VASP (12 atoms): 672 s on 32 vCPUs (AMD EPYC).", "r²SCAN+rVV10 relaxation of an electrode's bulk crystal in VASP (8 atoms): 891 s on 16 vCPUs (AMD EPYC).", "search for an interface's structure with the learned potential PET-MAD, 2 runs (45 atoms): 235 to 247 s each on 32 vCPUs (AMD EPYC).", "first relaxation of a capacitor with the learned potential PET-MAD (69 atoms): 18 s on 8 vCPUs (AMD EPYC).", "r²SCAN+rVV10 relaxation of a capacitor in VASP, with steps from PET-MAD, 2 runs (69 atoms): 1,158 to 3,128 s each on 32 vCPUs (AMD EPYC, Intel Xeon).", "r²SCAN+rVV10 single point of a capacitor in VASP, with Bader charges by critic2 (69 atoms): 528 s on 32 vCPUs (AMD EPYC).", "PBEsol, LDA, RPBE single points of a capacitor in VASP (69 atoms): 498 s on 32 vCPUs (AMD EPYC).", "PBEsol single point of a capacitor in VASP (69 atoms): 351 s on 32 vCPUs (Intel Xeon).", "r²SCAN+rVV10 single point of a capacitor with spin in VASP (69 atoms): 737 s on 32 vCPUs (AMD EPYC).", "TASK single point of a capacitor in VASP (69 atoms): 329 s on 32 vCPUs (Intel Xeon).", "r²SCAN+rVV10 band edges and Berry phase of a crystal that repeats the film's middle in VASP (12 atoms): 104 s on 32 vCPUs (AMD EPYC)."]}